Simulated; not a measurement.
{"series": "A free film of a compound in the phase antipolar orthorhombic (Pbca) with (001) faces, 6 layers of cations thick, at its crystal's own lattice, bare, doped with 1 × (1 Al for the host's cation and 1 interstitial H) in the cell", "what_changes": "the compound", "about": "These values are gathered from the members' own records, and the series may have further members that aren't given here. A pair of members is compared in the methods that have both. The methods disagree on it if two put it in opposite orders, each by more than any stated margin, and it's otherwise too close to tell if one is within that margin. Signs are counted likewise. A percentage is null where the mean size is within the margin. Agreement between methods doesn't show that they're right.", "quantities": [{"quantity": "the segregation energy from the middle to the top layer, in eV for each atom of the first-named dopant", "methods_and_checks": ["Single points, in VASP unless another code is named, on r²SCAN+rVV10 structures that the learned potential PET-MAD searched, at 0 K with static nuclei. One-shot HSE06 is HSE06's energy and levels on r²SCAN+rVV10's orbitals, without self-consistency. Each member is in the lowest form that was found to keep its phase and its dopants' depth, and their sites in those needn't be alike. r²SCAN+rVV10's segregation energies, against 4 estimated from annealed surfaces (Y in ZrO2 and Al2O3, Ca in MgO and Mg in Al2O3): 143% off on average (our mark is 50%), and 3 are too large in size; 4 of 4 have the right sign. This missed our marks. Their trends across dopants, and the solution energies, are unchecked. A search with twice the effort, from another seed, found a lower form, by over 0.05 eV a cell, in 3 of 35 of the dopants' depths that keep their phase. The largest gain was 1.05 eV a cell, or 70% of their mean solution energy."], "members": [{"member": "HfO2", "note": "Its record lists doubts. With the dopants in the second layer, the H has ended at the top face, so the values there include its own segregation. Both faces are grooved, as each outer plane has only half of its cations, in ridges. The layers here are equal groups of cations in order of height, so the top one is the ridge and half of the plane under it, and the second has the rest of that plane and half of the next. The middle has that one's other half, so a dopant there can lie as near a face as one in the second layer. Depths count from halfway up the ridge.", "r²SCAN+rVV10": -2.208, "r²SCAN": -2.132, "PBEsol": -1.927, "LDA": -2.048, "one-shot HSE06": -2.084}, {"member": "ZrO2", "note": "Its record lists doubts. With the dopants in the second layer, the H has ended at the top face, so the values there include its own segregation. Both faces are grooved, as each outer plane has only half of its cations, in ridges. The layers here are equal groups of cations in order of height, so the top one is the ridge and half of the plane under it, and the second has the rest of that plane and half of the next. The middle has that one's other half, so a dopant there can lie as near a face as one in the second layer. Depths count from halfway up the ridge.", "r²SCAN+rVV10": -1.941, "r²SCAN": -1.831, "PBEsol": -1.625, "LDA": -1.804, "one-shot HSE06": -1.793}], "agreement": {"margin": 0.03, "all methods": {"on_each_member's_sign": {"agree": 2, "disagree": 0}, "on_each_pair's_order": {"agree": 1, "disagree": 0}}, "r²SCAN against r²SCAN+rVV10": {"on_each_member's_sign": {"agree": 2, "disagree": 0}, "on_each_pair's_order": {"agree": 1, "disagree": 0}, "mean_difference": 0.093, "mean_absolute_difference_as_percent_of_the_mean_size": 4.5, "mean_absolute_difference_in_changes_between_members_as_percent_of_their_mean_size": 12.7}, "PBEsol against r²SCAN+rVV10": {"on_each_member's_sign": {"agree": 2, "disagree": 0}, "on_each_pair's_order": {"agree": 1, "disagree": 0}, "mean_difference": 0.299, "mean_absolute_difference_as_percent_of_the_mean_size": 14.4, "mean_absolute_difference_in_changes_between_members_as_percent_of_their_mean_size": 13.1}, "LDA against r²SCAN+rVV10": {"on_each_member's_sign": {"agree": 2, "disagree": 0}, "on_each_pair's_order": {"agree": 1, "disagree": 0}, "mean_difference": 0.149, "mean_absolute_difference_as_percent_of_the_mean_size": 7.2, "mean_absolute_difference_in_changes_between_members_as_percent_of_their_mean_size": 8.6}, "one-shot HSE06 against r²SCAN+rVV10": {"on_each_member's_sign": {"agree": 2, "disagree": 0}, "on_each_pair's_order": {"agree": 1, "disagree": 0}, "mean_difference": 0.136, "mean_absolute_difference_as_percent_of_the_mean_size": 6.6, "mean_absolute_difference_in_changes_between_members_as_percent_of_their_mean_size": 9.0}}}, {"quantity": "the segregation energy from the middle to the second layer, in eV for each atom of the first-named dopant", "methods_and_checks": ["Single points, in VASP unless another code is named, on r²SCAN+rVV10 structures that the learned potential PET-MAD searched, at 0 K with static nuclei. One-shot HSE06 is HSE06's energy and levels on r²SCAN+rVV10's orbitals, without self-consistency. Each member is in the lowest form that was found to keep its phase and its dopants' depth, and their sites in those needn't be alike. r²SCAN+rVV10's segregation energies, against 4 estimated from annealed surfaces (Y in ZrO2 and Al2O3, Ca in MgO and Mg in Al2O3): 143% off on average (our mark is 50%), and 3 are too large in size; 4 of 4 have the right sign. This missed our marks. Their trends across dopants, and the solution energies, are unchecked. A search with twice the effort, from another seed, found a lower form, by over 0.05 eV a cell, in 3 of 35 of the dopants' depths that keep their phase. The largest gain was 1.05 eV a cell, or 70% of their mean solution energy."], "members": [{"member": "HfO2", "note": "Its record lists doubts. With the dopants in the second layer, the H has ended at the top face, so the values there include its own segregation. Both faces are grooved, as each outer plane has only half of its cations, in ridges. The layers here are equal groups of cations in order of height, so the top one is the ridge and half of the plane under it, and the second has the rest of that plane and half of the next. The middle has that one's other half, so a dopant there can lie as near a face as one in the second layer. Depths count from halfway up the ridge.", "r²SCAN+rVV10": -1.788, "r²SCAN": -1.74, "PBEsol": -1.587, "LDA": -1.699, "one-shot HSE06": -1.765}, {"member": "ZrO2", "note": "Its record lists doubts. With the dopants in the second layer, the H has ended at the top face, so the values there include its own segregation. Both faces are grooved, as each outer plane has only half of its cations, in ridges. The layers here are equal groups of cations in order of height, so the top one is the ridge and half of the plane under it, and the second has the rest of that plane and half of the next. The middle has that one's other half, so a dopant there can lie as near a face as one in the second layer. Depths count from halfway up the ridge.", "r²SCAN+rVV10": -1.677, "r²SCAN": -1.621, "PBEsol": -1.491, "LDA": -1.591, "one-shot HSE06": -1.62}], "agreement": {"margin": 0.03, "all methods": {"on_each_member's_sign": {"agree": 2, "disagree": 0}, "on_each_pair's_order": {"agree": 1, "disagree": 0}}, "r²SCAN against r²SCAN+rVV10": {"on_each_member's_sign": {"agree": 2, "disagree": 0}, "on_each_pair's_order": {"agree": 1, "disagree": 0}, "mean_difference": 0.052, "mean_absolute_difference_as_percent_of_the_mean_size": 3.0, "mean_absolute_difference_in_changes_between_members_as_percent_of_their_mean_size": 7.2}, "PBEsol against r²SCAN+rVV10": {"on_each_member's_sign": {"agree": 2, "disagree": 0}, "on_each_pair's_order": {"agree": 1, "disagree": 0}, "mean_difference": 0.194, "mean_absolute_difference_as_percent_of_the_mean_size": 11.2, "mean_absolute_difference_in_changes_between_members_as_percent_of_their_mean_size": 13.5}, "LDA against r²SCAN+rVV10": {"on_each_member's_sign": {"agree": 2, "disagree": 0}, "on_each_pair's_order": {"agree": 1, "disagree": 0}, "mean_difference": 0.0875, "mean_absolute_difference_as_percent_of_the_mean_size": 5.1, "mean_absolute_difference_in_changes_between_members_as_percent_of_their_mean_size": 2.7}, "one-shot HSE06 against r²SCAN+rVV10": {"on_each_member's_sign": {"agree": 2, "disagree": 0}, "on_each_pair's_order": {"agree": 1, "disagree": 0}, "mean_difference": 0.04, "mean_absolute_difference_as_percent_of_the_mean_size": 2.3, "mean_absolute_difference_in_changes_between_members_as_percent_of_their_mean_size": 30.6}}}, {"quantity": "the segregation energy from the second to the top layer, in eV for each atom of the first-named dopant", "methods_and_checks": ["Single points, in VASP unless another code is named, on r²SCAN+rVV10 structures that the learned potential PET-MAD searched, at 0 K with static nuclei. One-shot HSE06 is HSE06's energy and levels on r²SCAN+rVV10's orbitals, without self-consistency. Each member is in the lowest form that was found to keep its phase and its dopants' depth, and their sites in those needn't be alike. r²SCAN+rVV10's segregation energies, against 4 estimated from annealed surfaces (Y in ZrO2 and Al2O3, Ca in MgO and Mg in Al2O3): 143% off on average (our mark is 50%), and 3 are too large in size; 4 of 4 have the right sign. This missed our marks. Their trends across dopants, and the solution energies, are unchecked. A search with twice the effort, from another seed, found a lower form, by over 0.05 eV a cell, in 3 of 35 of the dopants' depths that keep their phase. The largest gain was 1.05 eV a cell, or 70% of their mean solution energy."], "members": [{"member": "HfO2", "note": "Its record lists doubts. With the dopants in the second layer, the H has ended at the top face, so the values there include its own segregation. Both faces are grooved, as each outer plane has only half of its cations, in ridges. The layers here are equal groups of cations in order of height, so the top one is the ridge and half of the plane under it, and the second has the rest of that plane and half of the next. The middle has that one's other half, so a dopant there can lie as near a face as one in the second layer. Depths count from halfway up the ridge.", "r²SCAN+rVV10": -0.42, "r²SCAN": -0.392, "PBEsol": -0.34, "LDA": -0.349, "one-shot HSE06": -0.319}, {"member": "ZrO2", "note": "Its record lists doubts. With the dopants in the second layer, the H has ended at the top face, so the values there include its own segregation. Both faces are grooved, as each outer plane has only half of its cations, in ridges. The layers here are equal groups of cations in order of height, so the top one is the ridge and half of the plane under it, and the second has the rest of that plane and half of the next. The middle has that one's other half, so a dopant there can lie as near a face as one in the second layer. Depths count from halfway up the ridge.", "r²SCAN+rVV10": -0.264, "r²SCAN": -0.21, "PBEsol": -0.135, "LDA": -0.212, "one-shot HSE06": -0.172}], "agreement": {"margin": 0.03, "all methods": {"on_each_member's_sign": {"agree": 2, "disagree": 0}, "on_each_pair's_order": {"agree": 1, "disagree": 0}}, "r²SCAN against r²SCAN+rVV10": {"on_each_member's_sign": {"agree": 2, "disagree": 0}, "on_each_pair's_order": {"agree": 1, "disagree": 0}, "mean_difference": 0.041, "mean_absolute_difference_as_percent_of_the_mean_size": 12.0, "mean_absolute_difference_in_changes_between_members_as_percent_of_their_mean_size": 16.7}, "PBEsol against r²SCAN+rVV10": {"on_each_member's_sign": {"agree": 2, "disagree": 0}, "on_each_pair's_order": {"agree": 1, "disagree": 0}, "mean_difference": 0.104, "mean_absolute_difference_as_percent_of_the_mean_size": 30.6, "mean_absolute_difference_in_changes_between_members_as_percent_of_their_mean_size": 31.4}, "LDA against r²SCAN+rVV10": {"on_each_member's_sign": {"agree": 2, "disagree": 0}, "on_each_pair's_order": {"agree": 1, "disagree": 0}, "mean_difference": 0.0615, "mean_absolute_difference_as_percent_of_the_mean_size": 18.0, "mean_absolute_difference_in_changes_between_members_as_percent_of_their_mean_size": 12.2}, "one-shot HSE06 against r²SCAN+rVV10": {"on_each_member's_sign": {"agree": 2, "disagree": 0}, "on_each_pair's_order": {"agree": 1, "disagree": 0}, "mean_difference": 0.0965, "mean_absolute_difference_as_percent_of_the_mean_size": 28.2, "mean_absolute_difference_in_changes_between_members_as_percent_of_their_mean_size": 5.8}}}, {"quantity": "the solution energy in the middle, against the dopants' and the host's own compounds and free H2O at 0 K, in eV for each atom of the first-named dopant", "methods_and_checks": ["Single points, in VASP unless another code is named, on r²SCAN+rVV10 structures that the learned potential PET-MAD searched, at 0 K with static nuclei. One-shot HSE06 is HSE06's energy and levels on r²SCAN+rVV10's orbitals, without self-consistency. Each member is in the lowest form that was found to keep its phase and its dopants' depth, and their sites in those needn't be alike. r²SCAN+rVV10's segregation energies, against 4 estimated from annealed surfaces (Y in ZrO2 and Al2O3, Ca in MgO and Mg in Al2O3): 143% off on average (our mark is 50%), and 3 are too large in size; 4 of 4 have the right sign. This missed our marks. Their trends across dopants, and the solution energies, are unchecked. A search with twice the effort, from another seed, found a lower form, by over 0.05 eV a cell, in 3 of 35 of the dopants' depths that keep their phase. The largest gain was 1.05 eV a cell, or 70% of their mean solution energy."], "members": [{"member": "HfO2", "note": "Its record lists doubts. With the dopants in the second layer, the H has ended at the top face, so the values there include its own segregation. Both faces are grooved, as each outer plane has only half of its cations, in ridges. The layers here are equal groups of cations in order of height, so the top one is the ridge and half of the plane under it, and the second has the rest of that plane and half of the next. The middle has that one's other half, so a dopant there can lie as near a face as one in the second layer. Depths count from halfway up the ridge.", "r²SCAN+rVV10": 1.038, "r²SCAN": 1.072, "PBEsol": 0.981, "LDA": 0.906, "one-shot HSE06": 1.161}, {"member": "ZrO2", "note": "Its record lists doubts. With the dopants in the second layer, the H has ended at the top face, so the values there include its own segregation. Both faces are grooved, as each outer plane has only half of its cations, in ridges. The layers here are equal groups of cations in order of height, so the top one is the ridge and half of the plane under it, and the second has the rest of that plane and half of the next. The middle has that one's other half, so a dopant there can lie as near a face as one in the second layer. Depths count from halfway up the ridge.", "r²SCAN+rVV10": 1.026, "r²SCAN": 1.017, "PBEsol": 0.934, "LDA": 0.917, "one-shot HSE06": 1.108}], "agreement": {"margin": 0.03, "all methods": {"on_each_member's_sign": {"agree": 2, "disagree": 0}, "on_each_pair's_order": {"agree": 0, "disagree": 0, "too_close_to_tell": 1}}, "r²SCAN against r²SCAN+rVV10": {"on_each_member's_sign": {"agree": 2, "disagree": 0}, "on_each_pair's_order": {"agree": 0, "disagree": 0, "too_close_to_tell": 1}, "mean_difference": 0.0125, "mean_absolute_difference_as_percent_of_the_mean_size": 2.1, "mean_absolute_difference_in_changes_between_members_as_percent_of_their_mean_size": null}, "PBEsol against r²SCAN+rVV10": {"on_each_member's_sign": {"agree": 2, "disagree": 0}, "on_each_pair's_order": {"agree": 0, "disagree": 0, "too_close_to_tell": 1}, "mean_difference": -0.0745, "mean_absolute_difference_as_percent_of_the_mean_size": 7.2, "mean_absolute_difference_in_changes_between_members_as_percent_of_their_mean_size": null}, "LDA against r²SCAN+rVV10": {"on_each_member's_sign": {"agree": 2, "disagree": 0}, "on_each_pair's_order": {"agree": 0, "disagree": 0, "too_close_to_tell": 1}, "mean_difference": -0.12, "mean_absolute_difference_as_percent_of_the_mean_size": 11.7, "mean_absolute_difference_in_changes_between_members_as_percent_of_their_mean_size": null}, "one-shot HSE06 against r²SCAN+rVV10": {"on_each_member's_sign": {"agree": 2, "disagree": 0}, "on_each_pair's_order": {"agree": 0, "disagree": 0, "too_close_to_tell": 1}, "mean_difference": 0.103, "mean_absolute_difference_as_percent_of_the_mean_size": 9.9, "mean_absolute_difference_in_changes_between_members_as_percent_of_their_mean_size": null}}}, {"quantity": "the solution energy in the top layer, against the dopants' and the host's own compounds and free H2O at 0 K, in eV for each atom of the first-named dopant", "methods_and_checks": ["Single points, in VASP unless another code is named, on r²SCAN+rVV10 structures that the learned potential PET-MAD searched, at 0 K with static nuclei. One-shot HSE06 is HSE06's energy and levels on r²SCAN+rVV10's orbitals, without self-consistency. Each member is in the lowest form that was found to keep its phase and its dopants' depth, and their sites in those needn't be alike. r²SCAN+rVV10's segregation energies, against 4 estimated from annealed surfaces (Y in ZrO2 and Al2O3, Ca in MgO and Mg in Al2O3): 143% off on average (our mark is 50%), and 3 are too large in size; 4 of 4 have the right sign. This missed our marks. Their trends across dopants, and the solution energies, are unchecked. A search with twice the effort, from another seed, found a lower form, by over 0.05 eV a cell, in 3 of 35 of the dopants' depths that keep their phase. The largest gain was 1.05 eV a cell, or 70% of their mean solution energy."], "members": [{"member": "HfO2", "note": "Its record lists doubts. With the dopants in the second layer, the H has ended at the top face, so the values there include its own segregation. Both faces are grooved, as each outer plane has only half of its cations, in ridges. The layers here are equal groups of cations in order of height, so the top one is the ridge and half of the plane under it, and the second has the rest of that plane and half of the next. The middle has that one's other half, so a dopant there can lie as near a face as one in the second layer. Depths count from halfway up the ridge.", "r²SCAN+rVV10": -1.17, "r²SCAN": -1.06, "PBEsol": -0.947, "LDA": -1.142, "one-shot HSE06": -0.923}, {"member": "ZrO2", "note": "Its record lists doubts. With the dopants in the second layer, the H has ended at the top face, so the values there include its own segregation. Both faces are grooved, as each outer plane has only half of its cations, in ridges. The layers here are equal groups of cations in order of height, so the top one is the ridge and half of the plane under it, and the second has the rest of that plane and half of the next. The middle has that one's other half, so a dopant there can lie as near a face as one in the second layer. Depths count from halfway up the ridge.", "r²SCAN+rVV10": -0.915, "r²SCAN": -0.814, "PBEsol": -0.691, "LDA": -0.887, "one-shot HSE06": -0.685}], "agreement": {"margin": 0.03, "all methods": {"on_each_member's_sign": {"agree": 2, "disagree": 0}, "on_each_pair's_order": {"agree": 1, "disagree": 0}}, "r²SCAN against r²SCAN+rVV10": {"on_each_member's_sign": {"agree": 2, "disagree": 0}, "on_each_pair's_order": {"agree": 1, "disagree": 0}, "mean_difference": 0.105, "mean_absolute_difference_as_percent_of_the_mean_size": 10.1, "mean_absolute_difference_in_changes_between_members_as_percent_of_their_mean_size": 3.5}, "PBEsol against r²SCAN+rVV10": {"on_each_member's_sign": {"agree": 2, "disagree": 0}, "on_each_pair's_order": {"agree": 1, "disagree": 0}, "mean_difference": 0.224, "mean_absolute_difference_as_percent_of_the_mean_size": 21.4, "mean_absolute_difference_in_changes_between_members_as_percent_of_their_mean_size": 0.4}, "LDA against r²SCAN+rVV10": {"on_each_member's_sign": {"agree": 2, "disagree": 0}, "on_each_pair's_order": {"agree": 1, "disagree": 0}, "mean_difference": 0.028, "mean_absolute_difference_as_percent_of_the_mean_size": 2.7, "mean_absolute_difference_in_changes_between_members_as_percent_of_their_mean_size": 0.0}, "one-shot HSE06 against r²SCAN+rVV10": {"on_each_member's_sign": {"agree": 2, "disagree": 0}, "on_each_pair's_order": {"agree": 1, "disagree": 0}, "mean_difference": 0.238, "mean_absolute_difference_as_percent_of_the_mean_size": 22.9, "mean_absolute_difference_in_changes_between_members_as_percent_of_their_mean_size": 6.7}}}, {"quantity": "the change in the top's vacuum level over the bottom's, with the dopants in the top layer, in eV", "methods_and_checks": ["Single points, in VASP unless another code is named, on r²SCAN+rVV10 structures that the learned potential PET-MAD searched, at 0 K with static nuclei. One-shot HSE06 is HSE06's energy and levels on r²SCAN+rVV10's orbitals, without self-consistency. Each member is in the lowest form that was found to keep its phase and its dopants' depth, and their sites in those needn't be alike. It hasn't been checked against measurements. A search with twice the effort, from another seed, found a lower form, by over 0.05 eV a cell, in 3 of 35 of the dopants' depths that keep their phase. The largest gain was 1.05 eV a cell, or 70% of their mean solution energy. A doped film often has several nearly tied forms, and which is lowest can change the vacuum's step by 1 eV, or as much as its whole size."], "members": [{"member": "HfO2", "note": "Its record lists doubts. With the dopants in the second layer, the H has ended at the top face, so the values there include its own segregation. Both faces are grooved, as each outer plane has only half of its cations, in ridges. The layers here are equal groups of cations in order of height, so the top one is the ridge and half of the plane under it, and the second has the rest of that plane and half of the next. The middle has that one's other half, so a dopant there can lie as near a face as one in the second layer. Depths count from halfway up the ridge.", "r²SCAN+rVV10": -0.99, "r²SCAN": -0.99, "PBEsol": -0.93, "LDA": -0.94}, {"member": "ZrO2", "note": "Its record lists doubts. With the dopants in the second layer, the H has ended at the top face, so the values there include its own segregation. Both faces are grooved, as each outer plane has only half of its cations, in ridges. The layers here are equal groups of cations in order of height, so the top one is the ridge and half of the plane under it, and the second has the rest of that plane and half of the next. The middle has that one's other half, so a dopant there can lie as near a face as one in the second layer. Depths count from halfway up the ridge.", "r²SCAN+rVV10": -0.93, "r²SCAN": -0.93, "PBEsol": -0.88, "LDA": -0.89}], "agreement": {"margin": 0.05, "all methods": {"on_each_member's_sign": {"agree": 2, "disagree": 0}, "on_each_pair's_order": {"agree": 0, "disagree": 0, "too_close_to_tell": 1}}, "r²SCAN against r²SCAN+rVV10": {"on_each_member's_sign": {"agree": 2, "disagree": 0}, "on_each_pair's_order": {"agree": 1, "disagree": 0}, "mean_difference": 0.0, "mean_absolute_difference_as_percent_of_the_mean_size": 0.0, "mean_absolute_difference_in_changes_between_members_as_percent_of_their_mean_size": 0.0}, "PBEsol against r²SCAN+rVV10": {"on_each_member's_sign": {"agree": 2, "disagree": 0}, "on_each_pair's_order": {"agree": 0, "disagree": 0, "too_close_to_tell": 1}, "mean_difference": 0.055, "mean_absolute_difference_as_percent_of_the_mean_size": 5.7, "mean_absolute_difference_in_changes_between_members_as_percent_of_their_mean_size": 16.7}, "LDA against r²SCAN+rVV10": {"on_each_member's_sign": {"agree": 2, "disagree": 0}, "on_each_pair's_order": {"agree": 0, "disagree": 0, "too_close_to_tell": 1}, "mean_difference": 0.045, "mean_absolute_difference_as_percent_of_the_mean_size": 4.7, "mean_absolute_difference_in_changes_between_members_as_percent_of_their_mean_size": 16.7}}}]}